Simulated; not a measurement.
{"formula": "AuSb2", "space_group": "Pnnm", "property": "plasma frequency and Fermi velocity", "method": {"name": "r²SCAN+rVV10", "program": "The DFT code and BoltzTraP2 26.3.1", "known_error": "In our tests on 28 metals, its plasma frequencies missed the measured ones by 13% in the median and were mostly too high, most of all in the magnets Fe and FeSn, at 1.7 and 2.6 times the measured."}, "notes": ["BoltzTraP2 interpolated the bands from 576 irreducible k-points. The sums over the Fermi surface are at 300 K, without spin–orbit coupling. The plasma frequency is Drude's, unscreened. All electrons are taken to have one mean free path λ, which isn't calculated. Correlations that make electrons heavier are left out."], "caution": "The crystal's structure or ground state is in some doubt; see the notes after the results.", "values": {"plasma_frequency_eV": 5.33, "rms_fermi_velocity_1e5_m_per_s": 8.15, "resistivity_times_mean_free_path_1e-16_ohm_m2": 15.0, "lowest_plasma_frequency_eV": 4.62, "highest_plasma_frequency_eV": 5.85, "resistivity_times_mean_free_path_along_best_axis_1e-16_ohm_m2": 12.6, "resistivity_times_mean_free_path_along_worst_axis_1e-16_ohm_m2": 19.1}, "structure": {"cell": {"a": 5.424, "b": 6.733, "c": 4.294}, "sites": [["Au", "2a", 0, 0, 0], ["Sb", "4g", 0.2131, 0.3721, 0]], "relaxed_in": "r²SCAN+rVV10", "starting_structure": "a calculated one from the Alexandria database"}, "ground_state": {"method": "r²SCAN+rVV10", "program": "dft", "energy_above_hull_meV_per_atom": 25, "magnetic_order": "none"}, "notes_on_the_results": {"notes": ["The plasma frequency is 5.85 eV along b, 5.44 along a and 4.62 along c, with a root mean square of 5.33. On their own k-mesh, these sums have 0.43 states per eV and atom at the Fermi level.", "The resistivity times λ is 12.6 × 10⁻¹⁶ Ω m² along b, 14.7 along a and 19.1 along c, with a harmonic mean of 15.0.", "The remaining notes are on the crystal's structure and ground state.", "The crystal lies 25 meV per atom above another structure of this formula, a measured one (COD 9016730) in space group Pa-3."]}, "run_times": {"this_property": ["r²SCAN+rVV10 single point with band energies (6 atoms, 280 k-points, bands at 96 k-points): 23 s on 4 vCPUs (Intel Xeon).", "r²SCAN+rVV10 single point with band energies, 4 runs (6 atoms, 280 k-points): from 5 s to 11 s (both of those: bands at 320 k-points) on 16 vCPUs, summing to 32 s.", "BoltzTraP2, band interpolation and Boltzmann transport, 3 runs (6 atoms): from 7 s (6 bands, 96 irreducible k-points) to 8 s (5 bands, 576 irreducible k-points) on 4 vCPUs (AMD EPYC), summing to 22 s.", "Together these used 12 vCPU-minutes."]}}